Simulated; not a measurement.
{"formula": "InCr(BO3)2", "space_group": "R-3", "property": "electric field gradients and quadrupole couplings", "method": {"name": "r²SCAN+U (U = 1 eV on Cr)", "program": "dft", "known_error": "In our tests on 74 crystals, none a known magnet or with a U, 83 quadrupole couplings lay typically 10% from the measured ones, but small ones can be far off, and in four salts with nearly degenerate d orbitals Fe's Mössbauer splittings were mostly 1.6 to 3 times too large."}, "notes": ["The gradients are for atoms at rest. Vzz is the tensor's principal value of largest size. A coupling is the size of eQVzz/h, for the isotope's tabulated quadrupole moment Q (Stone, IAEA, INDC(NDS)-0833, 2021).", "Spin–orbit coupling is left out, which can move the gradients at and beside In. In our tests it moved some heavy elements' by next to nothing, and Bi's in Bi₂Se₃ by over half.", "The gradients are those of the magnetic state, whose order, uneven filling of the orbitals or slight distortion can give a site a gradient or an asymmetry that the structure's symmetry forbids. Where it makes a site's atoms differ, the largest is given. An NQR line leaves out the hyperfine field of that order, which would split it.", "The remaining notes are on the crystal's structure and ground state.", "In our tests on oxides, the gap in r²SCAN with a U missed measured ones by 0.5 eV on average, and was about as often too wide as too narrow.", "r²SCAN+U can choose the wrong magnetic order, or give one to a crystal that really has none."], "caution": "The crystal's structure or ground state is in some doubt; see the notes after the results.", "values": {"sites": {"In": {"Vzz_1e21_V_per_m2": -3.89, "asymmetry": 0.0, "Vzz_axis": "along c", "isotope": "115In", "quadrupole_coupling_size_MHz": 72.6, "highest_NQR_line_MHz": 12.1}, "Cr": {"Vzz_1e21_V_per_m2": -0.91, "asymmetry": 0.0, "isotope": "53Cr", "quadrupole_coupling_size_MHz": 3.3, "highest_NQR_line_MHz": 1.65}, "B": {"Vzz_1e21_V_per_m2": 2.79, "asymmetry": 0.0, "isotope": "11B", "quadrupole_coupling_size_MHz": 2.74, "highest_NQR_line_MHz": 1.37}, "O": {"Vzz_1e21_V_per_m2": -8.17, "asymmetry": 0.27, "isotope": "17O", "quadrupole_coupling_size_MHz": 5.06, "highest_NQR_line_MHz": 1.5}}}, "structure": {"cell": {"a": 4.711, "c": 14.91}, "sites": [["In", "3a", 0, 0, 0], ["Cr", "3b", 0, 0, 0.5], ["B", "6c", 0, 0, 0.2443], ["O", "18f", 0.0196, 0.3012, 0.2458]], "relaxed_in": "r²SCAN+U (U = 1 eV on Cr)", "starting_structure": "a calculated one, made by putting other elements into a structure from the Materials Project or the Crystallography Open Database and relaxing it with the learned potential PET-OMat"}, "ground_state": {"method": "r²SCAN+U", "program": "dft", "energy_above_hull_meV_per_atom": 0, "magnetic_order": "ferromagnetic", "kind_of_order_is_decided_in_this_method": false}, "notes_on_the_results": {"notes": ["By Löwdin's projections, In's p orbital along the axis of Vzz holds 0.39 electrons, and the two across it 0.35 each on average. These counts move charge from anions to cations, so they compare only between sites with like neighbours, and to about 0.03 electron. In our tests an imbalance of under 0.2 electron followed the gradient poorly.", "The remaining notes are on the crystal's structure and ground state.", "The magnetic order is undecided, since the lowest states are too close to rank with confidence.", "The gap depends on the order: in r²SCAN+U and on the same k-points, another state, with opposed spins and no net moment, has a gap that is 0.18 eV wider."]}, "run_times": {"this_property": ["r²SCAN+U single point with electric field gradients (10 atoms, 8×8×8 k-mesh, spin-polarised): 11 s on 16 vCPUs (AMD EPYC).", "r²SCAN+U single point (10 atoms, 8×8×8 k-mesh, spin-polarised): 13 s on 16 vCPUs (AMD EPYC).", "Together these used 6.4 vCPU-minutes."]}}